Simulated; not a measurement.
{"formula": "Sn4Sb3", "space_group": "R-3m", "property": "relaxed structure and formation energy", "method": {"name": "r²SCAN+rVV10", "program": "dft"}, "notes": ["A learned potential took the relaxation's first steps, and DFT finished it. No distortion of lower symmetry was looked for, except any that an order of spins or orbitals brings, so the crystal may be unstable against one.", "The values with spin–orbit coupling rest on a further run, with no atom moved. All the others leave it out.", "The hull is built from a list of measured and predicted phases of these elements, in the same method. Most of those were relaxed by a learned potential and then loosely by DFT, which in a few left the potential's cell as it was.", "The states at the Fermi level are averaged over about 0.1 eV.", "A label such as Sn1 counts that element's sites, in the structure's order.", "The formation energy is relative to grey Sn and rhombohedral Sb.", "Our list of phases has no other structure of this formula, so none was compared."], "structure": {"cell": {"a": 4.333, "c": 37.492}, "sites": [["Sn", "6c", 0, 0, 0.1394], ["Sn", "6c", 0, 0, 0.2875], ["Sb", "3a", 0, 0, 0], ["Sb", "6c", 0, 0, 0.4307]], "relaxed_in": "r²SCAN+rVV10", "before_relaxation": {"source": "a calculated one from the Alexandria database", "space_group": "R-3m", "cell": {"a": 4.399, "c": 37.968}, "sites": [["Sn", "6c", 0, 0, 0.1385], ["Sn", "6c", 0, 0, 0.2881], ["Sb", "3a", 0, 0, 0], ["Sb", "6c", 0, 0, 0.4308]]}}, "values": {"formation_energy_eV_per_atom": -0.007, "energy_above_hull_meV_per_atom": 6, "cohesive_energy_eV_per_atom": 3.19, "band_gap_eV": 0.0, "states_at_fermi_level_per_eV_per_atom": 0.31, "unenhanced_sommerfeld_coefficient_mJ_per_K2_per_mol_of_atoms": 0.72, "density_g_per_cm3": 6.87, "volume_Å3_per_atom": 29.02, "magnetic_order": "none", "formation_energy_with_spin_orbit_eV_per_atom": -0.002, "band_gap_with_spin_orbit_eV": 0.0, "states_at_fermi_level_with_spin_orbit_per_eV_per_atom": 0.31, "dimensions_of_bonding": 3, "is_polar": false, "nearest_neighbours_Å": {"Sn–Sb": 2.96}, "neighbours": {"Sn1": "3 Sb at 2.96 Å and 3 Sn at 3.23 Å", "Sn2": "6 Sb (3 at 3.04 and 3 at 3.16 Å) [octahedron]", "Sb1": "6 Sn at 3.04 Å [octahedron]", "Sb2": "6 Sn (3 at 2.96 and 3 at 3.16 Å) [octahedron, angles 87 to 94°]"}, "lowest_mixture_of_other_formulas": [{"formula": "SnSb", "space_group": "C2/m", "share_of_atoms": 0.857, "formation_energy_eV_per_atom": -0.014, "structure_is_by_analogy": true}, {"formula": "Sn", "share_of_atoms": 0.143}], "energy_above_that_mixture_meV_per_atom": 6}, "notes_on_the_results": {"notes": ["The relaxed crystal is itself among the listed phases, one built by analogy with a form of Sn₄As₃.", "No moments survive from a start with parallel spins."], "on_the_method": {"known_error": "On compounds with a large volume per atom in our tests, it missed measured formation enthalpies by 0.06 eV per atom and volumes by 1.7% on average. Its competing phases and elements may have used any of our builds. Put on one zero, their energies agreed within 0.13 meV per atom in nine of ten, but about one magnetic run in fifty ended in another state."}}, "run_times": {"relaxation_and_ground_state": ["The learned potential PET-MAD, first guess at the structure, which DFT may not use (7 atoms): 12 s on 4 vCPUs (AMD EPYC).", "r²SCAN+rVV10 single point, 3 runs (7 atoms): from 5 s (169 k-points, light settings) to 10 s (169 k-points, spin-polarised, light settings) on 4 vCPUs (AMD EPYC), summing to 25 s.", "r²SCAN+rVV10 relaxation, 2 runs (7 atoms, 6 steps): 9 s (196 k-points) and 12 s (432 k-points) on 16 vCPUs (AMD EPYC).", "r²SCAN+rVV10 single point with band energies (7 atoms, 338 k-points, bands at 111 k-points): 9 s on 16 vCPUs (AMD EPYC).", "r²SCAN+rVV10 single point with density of states (7 atoms, 98 k-points, 784-point k-mesh for the density of states): 12 s on 4 vCPUs (AMD EPYC).", "r²SCAN+rVV10+SOC single point with density of states (7 atoms, 98 k-points, 784-point k-mesh for the density of states): 13 s on 16 vCPUs (AMD EPYC).", "Together these used 15 vCPU-minutes."]}}